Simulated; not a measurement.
{"formula": "AgInCl4", "space_group": "P-42c", "property": "effective masses", "method": {"name": "r²SCAN+rVV10 without spin–orbit coupling or phonons, as the bare bands' conductivity masses, averaged over each edge's carriers at 300 K", "program": "The DFT code and BoltzTraP2 26.3.1", "known_error": "We have no test on bands as narrow as its holes', whose masses depend strongly on the functional, and whose real carriers often hop as small polarons, while in our tests the electrons' masses of 12 semiconductors were 8% off HSE06's."}, "notes": ["A carrier's mass is the harmonic mean over directions.", "The distance to the next band is the least at one k-point, among the states within 0.1 eV of the edge.", "Spin–orbit coupling on its heavy atoms can change the masses markedly.", "Spin–orbit coupling splits a degenerate valence top, and can make the holes' density-of-states mass lighter.", "The remaining notes are on the crystal's structure and ground state.", "r²SCAN+rVV10 puts Cu's and Ag's filled d levels too high, so such a compound's gap is typically 1 to 2 eV too narrow, and can close."], "structure": {"cell": {"a": 5.374, "c": 11.848}, "sites": [["Ag", "2e", 0, 0, 0], ["In", "2b", 0.5, 0, 0.25], ["Cl", "8n", 0.27, 0.2591, 0.6337]], "relaxed_in": "r²SCAN+rVV10", "starting_structure": "a calculated one, made by putting other elements into a structure from the Materials Project or the Crystallography Open Database and relaxing it with the learned potential PET-OMat"}, "values": {"electron_mass_mₑ": 0.49, "electron_masses_by_direction_mₑ": {"in the ab plane": 0.48, "along c": 0.5}, "electron_density_of_states_mass_mₑ": 0.47, "effective_density_of_conduction_states_at_300_K_per_cm3": 8.2e+18, "conduction_bottom_at": "Γ", "distance_to_the_next_conduction_band_eV": 0.73, "hole_mass_mₑ": 4.0, "hole_masses_by_direction_mₑ": {"in the ab plane": 3.5, "along c": 5.9}, "hole_density_of_states_mass_mₑ": 9.5, "effective_density_of_valence_states_at_300_K_per_cm3": 7.3e+20, "valence_top_at": "M", "distance_to_the_next_valence_band_eV": 0.0}, "ground_state": {"method": "r²SCAN+rVV10", "program": "dft", "energy_above_hull_meV_per_atom": 97, "magnetic_order": "none"}, "notes_on_the_results": {"notes": ["The valence band comes within 0.02 eV of its top at Γ too.", "Two bands meet at the valence top, to within 5 meV."]}, "run_times": {"this_property": ["r²SCAN+rVV10 single point with band energies, 2 runs (12 atoms, 32 k-points): 16 s (bands at 16 k-points) and 22 s (bands at 26 k-points) on 4 vCPUs (Intel Xeon).", "r²SCAN+rVV10 single point with band energies, 4 runs (12 atoms, 32 k-points): from 9 s (bands at 198 k-points) to 16 s (bands at 120 k-points) on 16 vCPUs, summing to 52 s.", "BoltzTraP2, band interpolation and Boltzmann transport (12 atoms, 8 bands, 332 irreducible k-points): 9 s on 4 vCPUs (AMD EPYC).", "Together these used 17 vCPU-minutes."]}}